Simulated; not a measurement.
{"formula": "Ca6ZrO8", "space_group": "Fm-3m", "property": "quasiparticle band gap", "method": {"name": "G₀W₀ from r²SCAN, without phonons or spin–orbit coupling, but for the values that name the coupling", "program": "dft", "known_error": "In our tests on 47 oxides of early transition metals, G₀W₀ from r²SCAN was nearly always too wide: by 0.3 eV on average against ten band gaps, and by 1.2 against 37 edges of absorption. With Ti, V or Cr that is probably partly because our basis is incomplete."}, "notes": ["For the gap with spin–orbit coupling, each band edge is moved as the coupling moves it in r²SCAN.", "Excitons absorb light below this gap: by some tens of meV in a covalent semiconductor, by up to several tenths of an eV in an oxide, and by 1 to 4 eV where molecular ions or separate groups, such as NO₂⁻ or VO₄³⁻, hold them.", "The DFT code gives the quasiparticle levels, and our own scripts extrapolate them in plane waves and k-points and interpolate them onto a denser mesh of k-points.", "Coordinates of k are in the reciprocal axes of the conventional cell."], "caution": "Some of these results are doubtful; see the notes after them.", "structure": {"cell": {"a": 9.542}, "sites": [["Ca", "24d", 0, 0.25, 0.25], ["Zr", "4a", 0, 0, 0], ["O", "8c", 0.25, 0.25, 0.25], ["O", "24e", 0.2214, 0, 0]], "relaxed_in": "r²SCAN", "starting_structure": "a calculated one, made by putting other elements into a structure from the Materials Project or the Crystallography Open Database and relaxing it with the learned potential PET-OMat"}, "values": {"band_gap_eV": 6.84, "gap_type": "direct, or nearly so", "valence_top_at": "Γ", "conduction_bottom_at": "Γ", "least_direct_gap_eV": 6.84, "numerical_error_eV": 0.09, "quasiparticle_weight_at_valence_top": 0.77, "quasiparticle_weight_at_conduction_bottom": 0.84, "gap_between_the_same_states_in_r²SCAN_eV": 4.63, "gap_between_the_same_states_with_bare_exchange_eV": 14.9, "band_gap_with_spin_orbit_eV": 6.82, "least_direct_gap_with_spin_orbit_eV": 6.82}, "ground_state": {"method": "r²SCAN", "program": "dft", "energy_above_hull_meV_per_atom": 16, "band_gap_eV": 4.63, "magnetic_order": "none"}, "notes_on_the_results": {"notes": ["Other k-points, in another valley or along a flat band, lie so near an edge in energy that whether the gap is direct is too close to tell. Taken at face value, the valence band is 0.04 eV lower at a point near k = (0.33, 0.33, 0) than at Γ.", "On 27 k-points, with the screening and the empty bands cut off at 100 eV, G₀W₀'s gap is an unconverged 6.46 eV. Extrapolating the mesh, from 16 and 27 points, changes that by 0.00 eV. Extrapolating the basis, by runs with harder PAW files and cutoffs of up to 260 eV on a coarser mesh, and by a remainder that is fitted to higher cutoffs in small cells, changes it by +0.38 eV. The numerical error is about ±0.09 eV, mostly from the basis."]}, "run_times": {"this_property": ["G₀W₀@r²SCAN quasiparticle energies with their ground state, 5 runs (15 atoms): from 10 s (4 k-points, 553 bands, 100 eV screening cutoff) to 28 s (4 k-points, 1,105 bands, 165 eV screening cutoff) on 4 vCPUs (Intel Xeon), summing to 94 s.", "G₀W₀@r²SCAN quasiparticle energies with their ground state (15 atoms, 4 k-points, 2,127 bands, 260 eV screening cutoff): 1.7 min on 16 vCPUs (Intel Xeon).", "r²SCAN single point with band energies (15 atoms, 4×4×4 k-mesh, bands at 4 k-points): 9 s on 4 vCPUs (Intel Xeon).", "r²SCAN+SOC single point with band energies (15 atoms, 4×4×4 k-mesh, with a search for the band edges over many further k-points): 9 s on 16 vCPUs (Intel Xeon).", "Together these used 37 vCPU-minutes."]}}